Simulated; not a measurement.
{"formula": "Rb2SbBr5", "space_group": "I4mm", "property": "spin–orbit splittings at the band edges", "method": {"name": "r²SCAN with spin–orbit coupling", "program": "dft", "known_error": "In our tests on 11 semiconductors with no atom heavier than tellurium, r²SCAN's split-off energies were typically 5% under the measured ones (in Carrier and Wei, arXiv:cond-mat/0403409), while its gaps are usually too narrow, and its spin splittings have had only one test against measurement (Sakano et al., arXiv:1205.3005)."}, "notes": ["The bands, and so the gap, were made self-consistent with spin–orbit coupling, with no atom moved.", "Coordinates of k are in the reciprocal axes of the conventional cell.", "The remaining notes are on the crystal's structure and ground state.", "The gap of a halide in r²SCAN+rVV10 is typically 25 to 35% too narrow, by our tests."], "structure": {"cell": {"a": 7.918, "c": 9.266}, "sites": [["Rb", "4b", 0, 0.5, 0], ["Sb", "2a", 0, 0, 0.2363], ["Br", "2a", 0, 0, 0.5075], ["Br", "8c", 0.2484, 0.2484, 0.2516]], "relaxed_in": "r²SCAN+rVV10", "starting_structure": "a calculated one from the Alexandria database"}, "values": {"r²SCAN_gap_without_the_coupling_eV": 2.88, "r²SCAN_gap_with_the_coupling_eV": 2.81, "valence_top_at": "near k = (0.5, 0.46, 0)", "conduction_bottom_at": "near k = (0.04, 0, 0)", "valence_spin_splitting_meV": 8, "valence_spin_splitting_coefficient_α_eV_Å": 0.13, "conduction_spin_splitting_meV": 10, "conduction_spin_splitting_coefficient_α_eV_Å": 0.16}, "ground_state": {"method": "r²SCAN+rVV10", "program": "dft", "energy_above_hull_meV_per_atom": 27, "magnetic_order": "none"}, "notes_on_the_results": {"notes": ["Without the coupling, the conduction edge at Γ has three levels within 860 meV. With it, the second pair of levels there lies 771 meV higher than the first, and the third 1.06 eV higher. The closest fit to one threefold level has a split-off energy of 453 meV. That doesn't count as a value, since levels so far apart may be unrelated, and fit by chance.", "Without the coupling, the valence edge isn't a threefold level that lies clear of the other bands, so it gets no split-off energy.", "Spins at the valence edge: the band's two branches lie 7.7 meV apart. The edge lies 0.033 Å⁻¹ from the zone-boundary point k = (0.5, 0.5, 0), where time reversal makes them meet, and under 1 meV higher than the band there. Near that point they part by 2αk, with a linear coefficient α of 0.13 eV Å along [1 1 0], 0.10 along [1 −1 0], and next to nothing at right angles to both. The spins turn the opposite way to k as k goes round the point, in Dresselhaus's pattern. Their component along any one axis makes up at most 60% of their squared length, with each direction of k weighted by its splitting squared. The points that are equivalent to it, or nearly, have other axes, and over them all the share is 50%. Rashba's pattern makes up 1% of the spins' squared length, with the same weights.", "Spins at the conduction edge: the band's two branches lie 10 meV apart. The edge lies 0.033 Å⁻¹ from Γ, where time reversal makes them meet, and under 1 meV lower than the band there. Near Γ they part by 2αk, with a linear coefficient α of 0.16 eV Å across [0 0 1] and next to nothing along it. The spins circle round the point at right angles to k, in Rashba's pattern. Their component along any one axis makes up at most 50% of their squared length, with each direction of k weighted by its splitting squared. Rashba's pattern makes up 100% of the spins' squared length, with the same weights."]}, "run_times": {"this_property": ["r²SCAN single point, 2 runs (8 atoms): 5 s (32 k-points) and 22 s (5×5×5 k-mesh) on 4 vCPUs.", "r²SCAN single point with band energies, 3 runs (8 atoms, 32 k-points): from 12 s (bands at 38 k-points) to 17 s (bands at 15 k-points) on 4 vCPUs (Intel Xeon), summing to 41 s.", "r²SCAN+SOC single point with band energies (8 atoms, 32 k-points, with a search for the band edges over many further k-points): 33 s on 16 vCPUs (Intel Xeon).", "Together these used 13 vCPU-minutes."]}}